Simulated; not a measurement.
{"material": "amorphous SiO₂/largely crystalline HfO₂ with an oxide layer of 75% P and 25% Li", "family": "dipole layers between amorphous silica and largely crystalline hafnia", "design": {"dopant": "Li", "codopant": "P", "share": 75}, "added_cations_1e14_per_cm2": {"Li": 1.81, "P": 5.44}, "method": "Learned potentials made this structure. NEP89 quenched the two films, and PET-MAD relaxed them, and then, with every mass set to 25 u, melted the middle of the stack at 5000 K, held it at 3200 K for 4.5 ps, cooled it to 1400 K in 9 ps and then to 100 K, and relaxed it. r²SCAN at 500 eV (PAW, Γ point, dipole correction) then relaxed it for up to 12 steps, towards 0.12 eV/Å. Atoms tagged 0 stayed where the potentials put them, and those tagged 2 moved as one body. The undoped stacks' and crystalline oxides' values were calculated beforehand in the DFT code, with the same PAW files. A threshold shift is the vacuum step of a blank, which is the same stack with a layer of HfO₂, less this stack's. In trials with P alone, no chain of bonds joined the silica to the hafnia in 3 of 16 cells. The shift of such a cell is that of two separate faces with the oxide between them, and not of a bonded gate stack.", "check_against_measurements": "This method missed its check: for six elements, differences between mean shifts were 0.32 V off, where 0.25 was allowed and predicting no change gives 0.44. That supports a large change's direction, and not its size. The other quantities are unchecked. No measured shift was compared for Li. No measured shift was compared for P.", "limits": "There is no silicon channel, gate metal or fixed charge, and the layer was put at the interface by hand. The potentials have no explicit long-range electrostatics. PET-MAD's energies favour large dipoles more than r²SCAN's do, so it probably exaggerates differences between layers. The slab's free faces can set its gap. The melt's height is fixed by an assumed volume for each oxide, which the added thickness mostly repeats.", "note": "This is one small glass. Its step scatters from glass to glass by 0.6 to 1.2 V, depending on the layer, so only the mean of many is a prediction. A state's shares are as the DFT code divides it among the atoms, and another division would give other shares.", "zero_of_the_shifts": "The blank only adds HfO₂ to HfO₂, which should shift nothing, yet its vacuum step lies 0.26 ± 0.05 V from that of the stack with no layer, for an unknown cause. So the zero of these shifts is unsure by about that much, and those from the blank were mostly more negative than the measured ones.", "threshold_shift_of_all_cells_V": {"mean": -0.681, "standard_error": 0.123, "cells": 127, "mean_from_the_stack_with_no_layer": -0.417}, "r2SCAN": {"vacuum_step_hafnia_less_silica_eV": 0.944, "slab_gap_eV": 2.98, "highest_filled_state_shares": {"O": 0.96, "Si": 0.0, "Hf": 0.04, "P": 0.0, "Li": 0.0}, "lowest_empty_state_shares": {"O": 0.61, "Si": 0.34, "Hf": 0.0, "P": 0.06, "Li": 0.0}, "threshold_shift_V": -2.488, "largest_force_left_eV_per_angstrom": 0.079, "dopants": {"Li": {"effective_coordination_number": 2.73, "oxygen_bond_angstrom": 1.94, "share_of_its_oxygens_on_Si": 0.0, "share_of_its_oxygens_on_Hf": 0.6}, "P": {"effective_coordination_number": 3.91, "oxygen_bond_angstrom": 1.537, "share_of_its_oxygens_on_Si": 0.46, "share_of_its_oxygens_on_Hf": 0.46}}, "Si_O_Si_bridges": 42, "oxygens_on_one_Si": 13, "O_O_bonds": 0}, "structure_from_the_learned_potentials": {"cell_angstrom": [10.5, 10.5, 30.0], "elements": "O Si Si Si O O O Si O O O O O O O Si O O Si Si O O Si O O Si O O Si O Si O Si O Si O O O Si O O O O O Si Si O O O Si O O O O Si O O Si O O O O O Si O Si O Si Si Si O O O O O Hf O Hf O O Hf Hf Hf Hf Hf O O O Hf O O O O Hf O Hf O O O O O O O O O O O O O Hf O Hf Hf O Hf Hf O O O O Hf Hf O O O Hf O O Hf O Hf Hf Hf O O O Hf O O O O Hf O O P Li Li O O P O O P O O P O P O O O O O O O P O O", "tags": "111010100110101011000100100011101000011111101111011010101000010100111010111121111111212121222221221212221222122122211111211122211122221122122121111111111111111111111111", "positions_angstrom": [[8.772, 6.251, 13.301], [5.505, 9.519, 10.113], [3.0, 8.244, 10.844], [6.634, 8.382, 7.697], [3.879, 4.879, 13.402], [3.826, 2.789, 9.012], [5.813, 9.332, 11.705], [9.465, 2.589, 8.464], [0.504, 2.255, 8.001], [9.914, 8.317, 14.684], [9.859, 9.407, 10.496], [0.215, 10.23, 7.958], [6.08, 5.537, 15.383], [9.564, 5.928, 6.277], [5.803, 3.045, 10.829], [0.152, 10.073, 6.323], [9.905, 1.34, 12.198], [7.82, 5.02, 11.239], [8.408, 1.641, 6.028], [4.251, 2.934, 7.472], [5.741, 6.997, 7.699], [4.255, 8.476, 9.811], [5.97, 5.375, 7.62], [7.142, 5.053, 6.556], [9.846, 6.556, 11.09], [5.689, 0.572, 6.29], [8.088, 7.968, 7.154], [10.138, 7.206, 8.588], [9.341, 0.535, 10.894], [3.317, 7.078, 11.93], [6.315, 4.573, 10.64], [8.391, 1.663, 7.663], [4.456, 6.181, 12.616], [6.766, 9.087, 9.139], [2.854, 0.858, 6.336], [1.548, 0.157, 5.663], [4.211, 0.313, 5.62], [1.344, 0.831, 10.224], [10.43, 7.888, 10.065], [9.813, 4.188, 12.343], [0.265, 2.593, 14.261], [8.11, 8.717, 12.793], [8.146, 2.547, 13.765], [4.683, 4.481, 7.173], [8.577, 7.775, 13.992], [2.356, 0.675, 11.562], [5.118, 7.854, 16.073], [9.332, 1.844, 9.896], [3.076, 2.492, 6.41], [1.463, 1.479, 14.451], [1.541, 7.87, 10.214], [6.43, 4.784, 9.055], [2.716, 2.727, 13.867], [9.149, 4.119, 8.068], [7.231, 1.586, 14.795], [2.651, 0.53, 7.946], [2.904, 9.67, 11.542], [9.586, 7.378, 7.054], [9.504, 0.503, 5.629], [8.792, 3.213, 5.629], [6.974, 1.133, 5.439], [5.37, 5.612, 11.415], [6.045, 9.573, 6.784], [4.623, 2.046, 10.241], [5.433, 1.809, 7.326], [8.686, 4.574, 6.574], [7.794, 0.297, 11.271], [7.104, 9.958, 12.47], [9.622, 2.627, 13.16], [1.196, 0.878, 8.58], [1.51, 8.748, 16.007], [10.424, 8.464, 6.157], [8.282, 2.48, 20.832], [5.909, 2.386, 15.206], [9.446, 5.314, 20.475], [8.371, 6.568, 19.452], [10.168, 1.31, 22.746], [1.881, 4.445, 16.984], [1.61, 7.782, 20.962], [6.601, 7.962, 18.737], [3.016, 3.566, 20.266], [10.008, 3.506, 20.355], [10.472, 9.148, 20.46], [6.437, 1.906, 19.942], [6.668, 5.089, 24.134], [10.44, 4.08, 16.548], [4.919, 9.041, 24.499], [4.734, 2.668, 20.799], [4.919, 7.673, 23.028], [3.388, 5.5, 20.131], [3.164, 3.838, 22.548], [6.668, 6.556, 22.74], [10.171, 3.838, 22.551], [10.167, 5.087, 24.137], [3.166, 1.309, 22.743], [5.81, 3.839, 16.629], [4.915, 3.792, 24.499], [1.42, 9.037, 24.5], [7.21, 0.255, 18.968], [10.167, 6.557, 22.744], [1.606, 10.293, 20.475], [1.42, 3.791, 24.511], [1.417, 0.98, 24.561], [8.418, 0.984, 24.56], [1.764, 0.713, 13.034], [8.414, 6.235, 24.558], [6.675, 3.836, 22.551], [4.919, 0.982, 24.553], [5.006, 7.958, 20.893], [4.918, 2.423, 23.027], [6.675, 9.086, 22.545], [9.114, 0.739, 17.818], [1.417, 7.672, 23.025], [1.417, 6.234, 24.558], [8.418, 7.674, 23.026], [1.658, 6.603, 19.28], [2.684, 2.705, 18.113], [6.128, 2.769, 18.285], [1.199, 4.564, 19.096], [10.365, 7.605, 19.095], [10.168, 10.334, 24.131], [3.316, 9.417, 20.349], [9.147, 3.044, 18.381], [5.08, 0.058, 20.372], [3.17, 6.558, 22.744], [6.67, 10.338, 24.13], [10.17, 9.087, 22.544], [4.849, 5.196, 17.799], [6.606, 9.197, 20.34], [8.399, 8.147, 20.845], [1.417, 2.425, 23.035], [8.42, 2.427, 23.033], [3.167, 10.334, 24.13], [8.423, 3.792, 24.509], [8.033, 1.031, 16.084], [7.909, 3.825, 16.342], [3.167, 5.086, 24.135], [6.671, 1.308, 22.74], [1.337, 2.71, 20.92], [4.92, 6.234, 24.561], [8.421, 9.041, 24.501], [5.05, 6.455, 19.255], [3.167, 9.086, 22.543], [2.083, 6.297, 17.331], [3.021, 4.088, 14.449], [2.963, 8.031, 16.887], [6.226, 8.995, 17.186], [9.567, 0.11, 19.611], [3.753, 3.95, 15.815], [0.205, 9.346, 15.676], [5.325, 7.113, 13.646], [6.702, 5.632, 19.907], [5.896, 6.996, 15.129], [2.965, 0.186, 18.071], [9.718, 9.54, 16.849], [9.079, 4.144, 17.236], [5.194, 0.586, 9.823], [9.092, 5.511, 11.975], [3.519, 1.782, 11.381], [2.265, 1.515, 15.95], [6.815, 0.299, 13.799], [0.329, 0.196, 14.932], [3.312, 7.943, 18.914], [8.869, 5.559, 17.765], [0.625, 1.298, 17.761], [2.141, 1.306, 17.532], [7.357, 7.643, 15.061], [1.805, 4.886, 14.872]]}, "structure_after_r2SCAN": {"cell_angstrom": [10.5, 10.5, 30.0], "elements": "O Si Si Si O O O Si O O O O O O O Si O O Si Si O O Si O O Si O O Si O Si O Si O Si O O O Si O O O O O Si Si O O O Si O O O O Si O O Si O O O O O Si O Si O Si Si Si O O O O O Hf O Hf O O Hf Hf Hf Hf Hf O O O Hf O O O O Hf O Hf O O O O O O O O O O O O O Hf O Hf Hf O Hf Hf O O O O Hf Hf O O O Hf O O Hf O Hf Hf Hf O O O Hf O O O O Hf O O P Li Li O O P O O P O O P O P O O O O O O O P O O", "tags": "111010100110101011000100100011101000011111101111011010101000010100111010111121111111212121222221221212221222122122211111211122211122221122122121111111111111111111111111", "positions_angstrom": [[8.692, 6.306, 13.247], [5.468, 9.542, 10.051], [2.962, 8.296, 10.721], [6.634, 8.382, 7.697], [3.732, 4.904, 13.199], [3.826, 2.789, 9.012], [5.752, 9.319, 11.626], [9.465, 2.589, 8.464], [0.504, 2.255, 8.001], [9.787, 8.338, 14.662], [9.803, 9.44, 10.469], [0.215, 10.23, 7.958], [5.85, 5.652, 15.111], [9.564, 5.928, 6.277], [5.81, 3.051, 10.824], [0.152, 10.073, 6.323], [9.831, 1.35, 12.168], [7.807, 5.067, 11.189], [8.408, 1.641, 6.028], [4.251, 2.934, 7.472], [5.741, 6.997, 7.699], [4.2, 8.551, 9.67], [5.97, 5.375, 7.62], [7.142, 5.053, 6.556], [9.831, 6.603, 11.074], [5.689, 0.572, 6.29], [8.088, 7.968, 7.154], [10.138, 7.206, 8.588], [9.271, 0.547, 10.874], [3.226, 7.042, 11.696], [6.311, 4.583, 10.638], [8.391, 1.663, 7.663], [4.348, 6.206, 12.472], [6.766, 9.087, 9.139], [2.854, 0.858, 6.336], [1.548, 0.157, 5.663], [4.211, 0.313, 5.62], [1.348, 0.836, 10.204], [10.387, 7.932, 10.049], [9.79, 4.241, 12.286], [0.107, 2.61, 14.217], [8.065, 8.794, 12.718], [7.979, 2.642, 13.539], [4.683, 4.481, 7.173], [8.466, 7.831, 13.929], [2.352, 0.674, 11.542], [4.924, 7.999, 15.857], [9.323, 1.862, 9.885], [3.076, 2.492, 6.41], [1.32, 1.5, 14.348], [1.493, 7.991, 10.106], [6.43, 4.784, 9.055], [2.508, 2.794, 13.678], [9.149, 4.119, 8.068], [7.009, 1.733, 14.58], [2.651, 0.53, 7.946], [2.925, 9.678, 11.504], [9.586, 7.378, 7.054], [9.504, 0.503, 5.629], [8.792, 3.213, 5.629], [6.974, 1.133, 5.439], [5.351, 5.638, 11.346], [6.045, 9.573, 6.784], [4.629, 2.055, 10.245], [5.433, 1.809, 7.326], [8.686, 4.574, 6.574], [7.71, 0.332, 11.178], [7.018, 9.997, 12.383], [9.505, 2.67, 13.084], [1.196, 0.878, 8.58], [1.295, 8.918, 16.065], [10.424, 8.464, 6.157], [8.034, 2.696, 20.499], [5.666, 2.532, 14.893], [9.192, 5.537, 20.128], [8.109, 6.786, 19.128], [9.914, 1.537, 22.416], [1.582, 4.598, 16.729], [1.359, 7.969, 20.619], [6.361, 8.175, 18.424], [2.785, 3.808, 20.021], [9.758, 3.732, 20.058], [10.224, 9.34, 20.147], [6.18, 2.082, 19.68], [6.414, 5.316, 23.805], [10.143, 4.354, 16.203], [4.665, 9.268, 24.169], [4.488, 2.897, 20.486], [4.665, 7.9, 22.699], [3.134, 5.726, 19.785], [2.909, 4.066, 22.219], [6.414, 6.784, 22.41], [9.917, 4.065, 22.222], [9.913, 5.314, 23.808], [2.912, 1.536, 22.414], [5.549, 3.971, 16.372], [4.661, 4.019, 24.169], [1.166, 9.265, 24.171], [6.983, 0.455, 18.667], [9.913, 6.784, 22.414], [1.344, 10.482, 20.198], [1.166, 4.018, 24.181], [1.163, 1.207, 24.231], [8.164, 1.211, 24.23], [1.698, 0.689, 12.977], [8.16, 6.463, 24.228], [6.421, 4.063, 22.222], [4.665, 1.209, 24.223], [4.745, 8.194, 20.556], [4.664, 2.65, 22.698], [6.421, 9.313, 22.216], [8.862, 0.977, 17.621], [1.163, 7.899, 22.696], [1.162, 6.461, 24.228], [8.164, 7.902, 22.697], [1.417, 6.837, 18.923], [2.481, 2.893, 17.878], [5.896, 2.928, 18.002], [0.915, 4.785, 18.753], [10.117, 7.812, 18.746], [9.914, 10.562, 23.802], [3.067, 9.655, 19.996], [8.919, 3.246, 18.049], [4.861, 0.288, 20.079], [2.915, 6.785, 22.414], [6.416, 10.565, 23.801], [9.916, 9.314, 22.215], [4.683, 5.395, 17.491], [6.363, 9.398, 20.045], [8.155, 8.357, 20.521], [1.163, 2.652, 22.705], [8.166, 2.654, 22.703], [2.913, 10.561, 23.8], [8.169, 4.019, 24.18], [7.793, 1.201, 15.872], [7.64, 3.964, 16.016], [2.913, 5.314, 23.806], [6.417, 1.536, 22.411], [1.09, 2.943, 20.595], [4.665, 6.462, 24.231], [8.167, 9.268, 24.172], [4.816, 6.672, 18.946], [2.913, 9.313, 22.214], [1.911, 6.424, 16.988], [2.796, 4.167, 14.228], [2.862, 8.097, 16.595], [6.058, 9.263, 16.925], [9.323, 0.361, 19.394], [3.485, 4.056, 15.61], [-0.002, 9.454, 15.626], [5.125, 7.253, 13.455], [6.449, 5.875, 19.641], [5.699, 7.121, 14.933], [2.807, 0.399, 17.991], [9.433, 9.721, 16.698], [8.791, 4.344, 16.91], [5.194, 0.613, 9.764], [9.061, 5.557, 11.948], [3.524, 1.771, 11.369], [2.17, 1.525, 15.789], [6.647, 0.383, 13.646], [0.159, 0.232, 14.78], [3.071, 8.148, 18.568], [8.506, 5.748, 17.426], [0.448, 1.466, 17.529], [1.967, 1.472, 17.376], [7.172, 7.735, 14.902], [1.58, 5.002, 14.541]]}, "run_times": ["melt and quench of 2 cells with the learned potential PET-MAD, 64 runs (168 atoms): 2,181 to 4,657 s each on 4 vCPUs (AMD EPYC, Intel Xeon).", "r²SCAN relaxation, 128 runs (168 atoms): 106 to 568 s each on 16 vCPUs (AMD EPYC, Intel Xeon).", "HSE06 single point, 4 runs (168 atoms): 390 to 736 s each on 16 vCPUs (AMD EPYC, Intel Xeon)."]}